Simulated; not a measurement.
{"formula": "FeAl", "space_group": "Cm", "property": "electric field gradients and quadrupole couplings", "method": {"name": "r²SCAN", "program": "dft", "known_error": "In our tests on 74 crystals, none a known magnet or with a U, 83 quadrupole couplings lay typically 10% from the measured ones, but small ones can be far off, and in four salts with nearly degenerate d orbitals Fe's Mössbauer splittings were mostly 1.6 to 3 times too large."}, "notes": ["The gradients are for atoms at rest. Vzz is the tensor's principal value of largest size. A coupling is the size of eQVzz/h, for the isotope's tabulated quadrupole moment Q (Stone, IAEA, INDC(NDS)-0833, 2021). A site's number counts its element's sites in the structure's order.", "The gradients are those of the magnetic state, whose order, uneven filling of the orbitals or slight distortion can give a site a gradient or an asymmetry that the structure's symmetry forbids. Where it makes a site's atoms differ, the largest is given. An NQR line leaves out the hyperfine field of that order, which would split it.", "The remaining notes are on the crystal's structure and ground state.", "r²SCAN puts the magnetic metals Cr, Fe and Co too low in energy beside many of their compounds, so one that has been made can seem unstable, most of all where that element is among its competing phases.", "r²SCAN can give a metal moments that are too large, or that the real one lacks, and can choose the wrong order."], "caution": "Some of these results are doubtful; see the notes after them.", "values": {"sites": {"Fe1": {"Vzz_1e21_V_per_m2": -2.81, "asymmetry": 0.74}, "Fe2": {"Vzz_1e21_V_per_m2": -2.64, "asymmetry": 0.45}, "Fe3": {"Vzz_1e21_V_per_m2": -2.36, "asymmetry": 0.45}, "Al1": {"Vzz_1e21_V_per_m2": -0.65, "asymmetry": 0.82, "Vzz_axis": "at 44° to its shortest bond (to Fe)", "isotope": "27Al", "quadrupole_coupling_size_MHz": 2.3, "highest_NQR_line_MHz": 0.627}, "Al2": {"Vzz_1e21_V_per_m2": -1.19, "asymmetry": 0.39, "Vzz_axis": "at 73° to its shortest bond (to Fe)", "isotope": "27Al", "quadrupole_coupling_size_MHz": 4.23, "highest_NQR_line_MHz": 1.23}, "Al3": {"Vzz_1e21_V_per_m2": -0.96, "asymmetry": 0.4, "Vzz_axis": "at 68° to its shortest bond (to Fe)", "isotope": "27Al", "quadrupole_coupling_size_MHz": 3.41, "highest_NQR_line_MHz": 0.993}}}, "structure": {"cell": {"a": 8.989, "b": 2.957, "c": 6.214, "beta": 110.2}, "sites": [["Fe", "2a", 0, 0, 0], ["Fe", "2a", 0.0229, 0, 0.5036], ["Fe", "2a", 0.3673, 0, 0.1867], ["Al", "2a", 0.3565, 0, 0.6655], ["Al", "2a", 0.675, 0, 0.3123], ["Al", "2a", 0.6784, 0, 0.8566]], "relaxed_in": "r²SCAN", "starting_structure": "a calculated one from the Alexandria database"}, "ground_state": {"method": "r²SCAN", "program": "dft", "energy_above_hull_meV_per_atom": 43, "magnetic_order": "antiferromagnetic"}, "notes_on_the_results": {"notes": ["By Löwdin's projections, Al1's p orbital along the axis of Vzz holds 0.84 electrons, and the two across it 0.81 each on average; Al2's p orbital along the axis of Vzz holds 0.96 electrons, and the two across it 0.79 each on average; Al3's p orbital along the axis of Vzz holds 0.90 electrons, and the two across it 0.79 each on average. These counts move charge from anions to cations, so they compare only between sites with like neighbours, and to about 0.03 electron. In our tests an imbalance of under 0.2 electron followed the gradient poorly.", "At Fe1, Fe2 and Fe3, a coarser mesh of k-points may change the gradient by up to a quarter, or by 0.04 × 10²¹ V/m² where it is small.", "Where the asymmetry is near 1, Vzz's sign and axis say little.", "The remaining notes are on the crystal's structure and ground state.", "Another structure of this formula, one built by analogy with a form of FeGa, in space group R-3m, lies 32 meV per atom below the crystal."]}, "run_times": {"this_property": ["r²SCAN single point with electric field gradients, 2 runs (12 atoms, spin-polarised): 39 s (576 k-points) and 69 s (1,470 k-points) on 16 vCPUs (AMD EPYC).", "r²SCAN single point (12 atoms, 576 k-points, spin-polarised): 44 s on 16 vCPUs (AMD EPYC).", "Together these used 41 vCPU-minutes."]}}